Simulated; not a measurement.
{"formula": "La6GeAs3S2", "space_group": "C2/m", "property": "Bader charges", "method": {"name": "r²SCAN+rVV10, with Bader's analysis of the density", "program": "our DFT code", "known_error": "In our tests on over 100 crystals, our DFT code's and VASP's mean charges of an element differed by 0.01 e in the median, and by about 0.3 e at most, in perchlorates, where our DFT code's match a calculation with all the electrons."}, "notes": ["Sites are numbered by element in the order of the structure's list, and are given only where an element's atoms differ by 0.05 e or more.", "A Bader charge is not an oxidation state: in a salt it's usually smaller, and in an alloy it also counts how the atoms share the space.", "Our own script averages the atoms' charges, and gives any maximum of the density on a bond between two like atoms of a non-metal or metalloid to those atoms.", "Electrons between the atoms, as in an electride, count as an atom's unless the density has a maximum there."], "values": {"mean_charges_e": {"La": 1.64, "Ge": -1.79, "As": -1.71, "S": -1.45}, "charges_of_unlike_sites_e": {"La1": 1.64, "La2": 1.7, "La3": 1.58}, "mean_basin_volumes_Å3": {"La": 23.1, "Ge": 35.6, "As": 34.8, "S": 30.6}}, "structure": {"cell": {"a": 18.771, "b": 4.316, "c": 8.618, "beta": 103.23}, "sites": [["La", "4i", 0.1659, 0, 0.082], ["La", "4i", 0.166, 0, 0.5832], ["La", "4i", 0.4991, 0, 0.7504], ["Ge", "2a", 0, 0, 0], ["As", "2c", 0, 0, 0.5], ["As", "4i", 0.3319, 0, 0.1699], ["S", "4i", 0.331, 0, 0.6626]], "relaxed_in": "r²SCAN+rVV10", "starting_structure": "a calculated one from the Alexandria database"}, "ground_state": {"method": "r²SCAN+rVV10", "program": "our DFT code", "energy_above_hull_meV_per_atom": 15, "magnetic_order": "none"}, "run_times": {"this_property": ["Our DFT code, r²SCAN+rVV10 single point with Bader charges (12 atoms, 288 k-points): 25 s on 16 vCPUs (AMD EPYC)."]}}